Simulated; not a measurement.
{"step": "MoHCp(CO)* → MoH(Cp)* + CO*", "abbreviations": {"Cp": "cyclopentadienyl, C5H5"}, "face": "Mo(110)", "about": "Part of a network of reactions for the thermal atomic layer deposition of Mo on itself. The slab was cut from the crystal at rev-vdW-DF2's lattice (a = 3.149 Å), and is 6.7 Å thick, with its lowest 50% of atoms held. In rev-vdW-DF2's tests of this slab with Cl, CO and an adatom, a finer k-mesh than the energies' moved an energy of adsorption by up to 0.03 eV (1.5%), a wider cell (where the site was the same) by 0.02 eV (0.8%), and more held layers by 0.02 eV (0.9%), where the percentages are of those energies' mean size. ", "method": "Plane-wave PAW DFT in our DFT code. rev-vdW-DF2 made the structures and vibrations, from starts that learned potentials proposed, and r²SCAN+rVV10, optB88-vdW and RPBE are single points on those structures. optB88-vdW is close kin to rev-vdW-DF2, so their agreement shows little, and RPBE has no dispersion, so it binds large fragments too weakly. A star marks what is adsorbed. Each fragment is alone in its cell on a clean face, where a film that grows is crowded and rough. Energies are electronic, with no zero-point energy unless they say so. The slab is Mo64, with its lowest 32 atoms held, in a cell of 1.12 nm² by 25 Å, with a dipole correction. Its k-mesh is 2×2 shifted for structures and 3×3 for energies, which are extrapolated from a Gaussian smearing of 0.2 eV. Each energy had a search for lower electronic states. rev-vdW-DF2's also tested for a magnet, and the other methods have spin only where it found one. Wavenumbers are with the slab held still, so by the reduced mass the stretch of a bond to one of its atoms is too low, by up to about half where that atom is much the lighter. Reactants and products are each at their lowest found, and apart, from runs that aren't among those timed here. Atoms count as bonded within 1.22 times the sum of their covalent radii plus 0.1 Å, and hollows of different stacking aren't told apart.", "search": "The learned potential PET-MAD began 18 scans and 40 guesses with the bonds half made, and refined the lowest, which it also tried at 24 other places. Another learned potential climbed from 32 copies of the lowest tops. DFT tried 2 of the lowest paths, and a lower one may exist. Moves between sites and conformers are taken to be faster than the step. One calculator jumped between all these structures, which is the likely cause of any warning on its trajectory's energy.", "known_errors": ["Against 15 barriers of small molecules on Ru, Rh, Ir and NiAl, derived from measurements (three are those of functionals that match molecular beams, one of them RPBE), the mean absolute error was 0.41 eV (46% of the mean size) in rev-vdW-DF2, 0.50 (55%) in r²SCAN+rVV10, 0.35 (39%) in optB88-vdW and 0.16 (18%) in RPBE. On average rev-vdW-DF2 put the 7 from the gas 0.56 eV (77%) too low, the 5 splittings on the surface 0.29 eV (31%) too low and the 3 recombinations 0.28 eV (22%) too high. In rev-vdW-DF2, 29 differences between them of over 0.2 eV (0.87 on average) were 58% off, and 86% had the right sign. So rev-vdW-DF2 missed our pass mark (0.2 eV and 25%, with differences under 50% off and 85% right in sign). RPBE met it. Trends between faces are barely tested. No measured case had a halogen, a precursor or a large ligand, or was on Mo or a silicide.", "In all 26 whole reactions that were checked against tabulated enthalpies (of metal halides, carbonyls and RuO₄), all four methods put the way from the gaseous precursor to the film too far uphill, by a mean 1.6 to 1.9 eV a molecule (47% to 57% of the mean size). Their spread doesn't show this error, and how it's shared among the steps is unknown.", "A random 162 steps were searched again on PET-MAD alone, about three times as hard and from another seed. In rev-vdW-DF2 its top was over 0.1 eV lower (about 14% of a typical barrier) in 24, and that much higher in 11. Only 10 of the lower ones were converged saddles that lead to the products, and those were at most 0.5 eV lower.", "As a test of the program alone, VASP made r²SCAN+rVV10 single points on the same structures for 1099 steps of smaller fragments without spin. Its barriers differed from our DFT code's by a mean 0.004 eV (0.6% of their mean size), and by at most 0.03."], "outcome": "On the lowest proposed path DFT couldn't converge this step's saddle, so the barrier is only an estimate, which may be too high or too low. The top is no stationary point: DFT relaxed it with its reacting coordinates held where PET-MAD's path was highest, and with springs on any other bond within the adsorbate that was about to part. ", "reaction_energy_eV": {"rev-vdW-DF2": 0.61, "r²SCAN+rVV10": 0.66, "optB88-vdW": 0.7, "RPBE": 1.02, "range": "0.41 eV, 55% of their mean size (0.09 eV without RPBE)", "signs": "agree"}, "in_rev-vdW-DF2": {"apart": {"MoHCp(CO)*": "Mo to 4 Mo; C to 3 Mo; O to 2 Mo; H to 2 Mo", "MoH(Cp)*": "Mo to 4 Mo; C to 2 Mo (×2); C to 1 Mo (×3); H to 1 Mo", "CO*": "C to 2 Mo; O to 1 Mo"}, "at_the_top": {"bonds_to_the_slab_Å": {"Mo1–Mo(s)": [2.52, 2.54, 2.74, 3.04], "C12–Mo(s)": [1.96, 2.3, 2.43], "O13–Mo(s)": [2.35], "H14–Mo(s)": [1.92]}, "own_bonds_Å": {"Mo1–C2": 2.37, "Mo1–C4": 2.39, "C2–C4": 1.42, "Mo1–C6": 2.4, "C4–C6": 1.42, "Mo1–C8": 2.37, "C6–C8": 1.43, "Mo1–C10": 2.34, "C2–C10": 1.43, "C8–C10": 1.43, "C12–O13": 1.25, "Mo1–H14": 1.93}, "bader_charge_e": -1.17, "bader_charges_e": {"Mo1": 0.59, "C2": -0.13, "C4": -0.12, "C6": -0.12, "C8": -0.13, "C10": -0.15, "C12": 0.14, "O13": -1.13}, "work_function_eV": {"clean": 4.84, "with_it": 4.38}, "d_band_centre_of_the_bonded_atoms_when_clean_eV": -0.21, "largest_move_of_a_slab_atom_Å": 0.13, "wavenumbers_cm-1": "29 44 49 56 92 112 157 168 284 304 306 323 357 455 491 575 580 775 781 793 812 819 863 875 969 994 996 1044 1049 1103 1243 1266 1334 1346 1408 1410 1450 3119 3132 3141 3146 3154"}}, "notes": ["In RPBE the top lies below the reactants or the products, so the barrier is only the rise to the higher of those."], "notes_on_the_results": {"doubts": ["MoH(Cp)* has a ring that lies on the slab, and holds its Mo by only one carbon, so it's well on the way to splitting."]}, "run_times": ["a search for a fragment's poses with the learned potential PET-MAD (78 atoms): 437 s on 16 vCPUs (AMD EPYC).", "a search for a step's saddles with the learned potential PET-MAD (78 atoms): 796 s on 16 vCPUs (AMD EPYC).", "rev-vdW-DF2 search for a saddle and its ends in our DFT code, with the learned potential PET-MAD choosing the steps, 2 runs (78 atoms): 245 to 2,230 s each on 16 vCPUs (AMD EPYC, Intel Xeon).", "rev-vdW-DF2 relaxation of a slab in our DFT code (64 atoms): 29 s on 16 vCPUs (AMD EPYC).", "rev-vdW-DF2 single point on a slab in our DFT code, with a search for lower electronic states, 3 runs (64 to 78 atoms): 20 to 281 s each on 16 vCPUs (AMD EPYC).", "r²SCAN+rVV10 single point on a slab in our DFT code, with a search for lower electronic states, 2 runs (64 to 78 atoms): 166 to 182 s each on 16 vCPUs (AMD EPYC).", "optB88-vdW single point on a slab in our DFT code, with a search for lower electronic states, 2 runs (64 to 78 atoms): 41 to 90 s each on 16 vCPUs (AMD EPYC).", "RPBE single point on a slab in our DFT code, with a search for lower electronic states, 2 runs (64 to 78 atoms): 39 to 45 s each on 16 vCPUs (AMD EPYC).", "searches for saddles and their ends with a learned potential, and not DFT (78 atoms): 8 s on one shared H100.", "rev-vdW-DF2 force constants of an adsorbate by finite differences in our DFT code, 3 runs (78 atoms): 361 to 562 s each on 16 vCPUs (AMD EPYC)."]}